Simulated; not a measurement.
{"formula": "AlBS3", "space_group": "Cmc2_1", "property": "spin–orbit splittings at the band edges", "method": {"name": "r²SCAN with spin–orbit coupling", "program": "dft", "known_error": "In our tests on 11 semiconductors with no atom heavier than tellurium, r²SCAN's split-off energies were typically 5% under the measured ones (in Carrier and Wei, arXiv:cond-mat/0403409), while its gaps are usually too narrow, and its spin splittings have had only one test against measurement (Sakano et al., arXiv:1205.3005)."}, "notes": ["The bands, and so the gap, were made self-consistent with spin–orbit coupling, with no atom moved.", "The remaining notes are on the crystal's structure and ground state.", "The gap in r²SCAN+rVV10 is typically 20 to 30% too narrow, by our tests."], "values": {"r²SCAN_gap_without_the_coupling_eV": 2.57, "r²SCAN_gap_with_the_coupling_eV": 2.56, "valence_top_at": "Γ", "conduction_bottom_at": "Γ", "valence_spin_splitting_meV": 0, "valence_spin_splitting_coefficient_α_eV_Å": "under 0.05", "conduction_spin_splitting_meV": 0, "conduction_spin_splitting_coefficient_α_eV_Å": "under 0.05"}, "structure": {"cell": {"a": 3.3, "b": 18.433, "c": 5.489}, "sites": [["Al", "4a", 0, 0.1697, 0], ["B", "4a", 0, 0.3781, 0.0597], ["S", "4a", 0, 0.0739, 0.6961], ["S", "4a", 0, 0.2833, 0.2223], ["S", "4a", 0, 0.388, 0.7194]], "relaxed_in": "r²SCAN+rVV10", "starting_structure": "a calculated one from the Alexandria database"}, "ground_state": {"method": "r²SCAN+rVV10", "program": "dft", "energy_above_hull_meV_per_atom": 38, "magnetic_order": "none"}, "notes_on_the_results": {"notes": ["Without the coupling, neither edge is a threefold level that lies clear of the other bands, so no split-off energy is given.", "Spins at the valence edge: the band's two branches lie within 1 meV of each other. Near Γ they have no splitting that is linear in k, or one with a coefficient under 0.05 eV Å. The fit gives about 0.007, which is too small to be resolved here.", "Spins at the conduction edge: the band's two branches lie within 1 meV of each other. Near Γ they have no splitting that is linear in k, or one with a coefficient under 0.05 eV Å. The fit gives about 0.008, which is too small to be resolved here."]}, "run_times": {"this_property": ["r²SCAN single point, 2 runs (10 atoms): 5 s (60 k-points) and 11 s (288 k-points) on 4 vCPUs (AMD EPYC).", "r²SCAN single point with band energies, 2 runs (10 atoms, 60 k-points): 5 s (bands at 5 k-points) and 13 s (bands at 102 k-points) on 4 vCPUs (AMD EPYC).", "r²SCAN+SOC single point with band energies (10 atoms, 60 k-points, with a search for the band edges over many further k-points): 21 s on 16 vCPUs (AMD EPYC).", "Together these used 7.9 vCPU-minutes."]}}